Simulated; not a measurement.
{"title": "CH₃F breaking its C–F bond, on bare cubic TaN(100), distorted", "sort": "an etchant's dissociation", "process": "chemical etching, by neutral molecules or atoms in a vacuum, with no ions, light or solvent", "equation": "the surface + CH₃F(g) → CH₃ (on 1 Ta) + F (on 1 Ta)", "notation": "A star marks an atom that is bound to the rest of the solid, a dot a dangling bond, and (g) one molecule or atom in the gas.", "surface": "bare cubic TaN(100), distorted.", "molecules": ["CH₃F, fluoromethane"], "series": [{"series": "A molecule breaks one of its bonds on a bare surface (the surface: bare cubic TaN(100), distorted)", "what_changes": "the etchant", "here": "CH₃F"}, {"series": "A molecule breaks one of its bonds on a bare surface (the etchant: CH₃F)", "what_changes": "the surface and its site", "here": "bare cubic TaN(100), distorted"}], "method": {"slab": "The slab was cut from the bulk crystal, with 3 atomic layers. The lowest is held at the bulk's places. The best arrangements from annealing with the learned potential PET-MAD-S were at most 0.01 eV lower in DFT. For this record DFT relaxed all but the 32 held atoms of the slab's 96 (Ta₄₈N₄₈), in a periodic cell of 12.41 by 12.41 Å at 90° (1.54 nm²) that is 20 Å high.", "dft": "Plane-wave PAW DFT, with a cutoff of 570 eV (around which the plane waves fade out), a 3×3 mesh of k-points centred on Γ, Gaussian smearing of 0.2 eV and a dipole correction. Each gas is one molecule in a box, at the same cutoff. Structures were converged on r²SCAN+rVV10's own forces, to 0.03 eV/Å unless a doubt says otherwise, by our optimiser, in which a learned potential only chooses the next point. Each energy is then a single point with a search for lower electronic states, magnetic ones included. The values in rev-vdW-DF2 and RPBE are such single points on r²SCAN+rVV10's structures, and not those methods' own minima or saddles. RPBE has no dispersion term, so can put a state that dispersion binds, as it does a large adsorbed molecule, far too high. The values on a finer k-mesh are single points on the same structures.", "search": "Paths were searched with the potential PET-MAD (PET-MAD-S 1.6, learned from r²SCAN without spin), with D3(BJ) added. From 8 choices of reacting atoms it relaxed 103 poses with the bonds half made, tried to climb from 16 of them to saddles, and drove the bonds from 10 other starts, and found 16 paths, repeats included. The choices were of these sorts: with only F drawn to Ta; with F drawn to Ta and C to N; with F drawn to Ta and C to Ta. 3 of the lowest paths were then tried in DFT. The record gives one that runs downhill from the gas if there is one, and otherwise the lowest, preferring those without side reactions. Each saddle has a negative curvature in DFT, and was followed down on both sides. A lower path, or another reaction altogether, may exist. Any barrier between the gas and the path's start wasn't searched for in DFT. Beside those counts, a second search from 37 new starts, with another learned potential, offered DFT no further path. The lowest product was sought from poses of the whole gas, and then by 357 relaxations in another learned potential, with the fragments set down at random sites or as in like cases' products. DFT relaxed 4 of the forms that those searches gave. The times that are listed leave out those searches' runs on the potentials.", "zero_point_terms": "They are harmonic, from the vibrations of 11 atoms at and around the reacting bonds, with all the others held.", "warnings": "The optimiser's points go through the program's interface for dynamics, which can warn of a trajectory's energy whenever the search jumps to an unrelated structure. A real change of electronic state at a given structure shows against its single point, and is then listed as a doubt."}, "known_errors": ["This sort of step hasn't been checked against measurements. Where 17 saddles from the same search were set against experiments, mostly for small molecules on silicon and metals, r²SCAN+rVV10's energy from the gas was off by 0.38 eV on average (70% of their mean size), and too low in 16. In a related check of 14 measured bonds of H, O, Cl and I atoms to metals, r²SCAN+rVV10 overbound by a mean 12% (28% in the four with a halogen), where RPBE erred by 5%.", "In a random 44 steps with a whole barrier, a harder search from another seed moved that by a mean 0.04 eV (3%), and lowered no highest saddle by over 0.05 eV, but in two it found only a barrier 0.3 or 0.5 eV (5 or 48%) higher. Of eight with a partial or stray path, it lowered one by 1.05 eV (75% of those barriers' mean). Of 11 with no barrier, it gave a saddle in one. ", "Energies are electronic ones, extrapolated to no smearing, with no zero-point, thermal or entropy terms and no spin–orbit coupling. They hold for this slab and coverage, and the slab's size wasn't varied for this case."], "doubts": ["Real cubic TaN has vacancies. This perfect, thin slab distorts, which lifts one top N in four and lowers the energy by about 0.17 eV for each top Ta. That pattern is this cell's, not a measured one, and an adsorbate can change it.", "Some of these results are doubtful; see the notes after them."], "reacting_bonds": {"mechanism_searched": "One C–F bond parts. The halves were drawn towards open atoms of the surface, but are free to end anywhere, or to part further.", "site_and_mechanism": "with only F drawn to Ta", "bonds_to_break": ["F101–C97"], "pairs_that_the_search_drew_together": ["Ta65–F101"]}, "outcome": "One saddle was found on the path. The lowest product found with no other bond of the gas parted is another form of CH₃ (on 1 Ta) + F (on 1 Ta).", "values": [{"quantity": "barrier", "definition": "The energy of the saddle less that of the path's start.", "eV": {"r²SCAN+rVV10": 0.51, "rev-vdW-DF2": 0.45, "RPBE": 0.44, "r²SCAN+rVV10 on a finer k-mesh": 0.5}, "agreement": "The slab's 2 methods with dispersion span 0.06 eV, or 12% of r²SCAN+rVV10's value.", "zero_point_term_to_add_eV": {"r²SCAN+rVV10": -0.11}}, {"quantity": "saddle's energy from the gas", "definition": "The energy of the saddle less that of the reactants apart. It's negative where the saddle lies below the gas's level.", "eV": {"r²SCAN+rVV10": -0.04, "rev-vdW-DF2": 0.21, "RPBE": 0.84, "r²SCAN+rVV10 on a finer k-mesh": -0.05}, "agreement": "The slab's 2 methods with dispersion disagree on the sign, and span 0.25 eV. RPBE, without dispersion, has the opposite sign to r²SCAN+rVV10.", "zero_point_term_to_add_eV": {"r²SCAN+rVV10": -0.05}}, {"quantity": "reverse barrier", "definition": "The energy of the saddle less that of the path's end.", "eV": {"r²SCAN+rVV10": 3.52, "rev-vdW-DF2": 3.2, "RPBE": 3.16, "r²SCAN+rVV10 on a finer k-mesh": 3.52}, "agreement": "The slab's 2 methods with dispersion span 0.32 eV, or 9% of r²SCAN+rVV10's value.", "zero_point_term_to_add_eV": {"r²SCAN+rVV10": -0.02}}, {"quantity": "largest rise", "definition": "Each method's own largest rise from one state to a later one, between the reactants and the products, among the states that it calculated. In r²SCAN+rVV10 it's from the path's start to the saddle.", "eV": {"r²SCAN+rVV10": 0.51, "rev-vdW-DF2": 0.45, "RPBE": 0.84, "r²SCAN+rVV10 on a finer k-mesh": 0.5}, "agreement": "The slab's 2 methods with dispersion span 0.06 eV, or 12% of r²SCAN+rVV10's value.", "zero_point_term_to_add_eV": {"r²SCAN+rVV10": -0.11}}, {"quantity": "adsorption energy"}, {"quantity": "reaction energy", "definition": "The energy of the path's end less that of the reactants apart. It's negative where the step releases energy. The product is the minimum in which this path ends, and may not be the lowest.", "eV": {"r²SCAN+rVV10": -3.56, "rev-vdW-DF2": -2.99, "RPBE": -2.33, "r²SCAN+rVV10 on a finer k-mesh": -3.57}, "agreement": "The slab's 2 methods with dispersion agree on the sign, and span 0.57 eV, or 16% of r²SCAN+rVV10's value. RPBE, without dispersion, has the same sign as r²SCAN+rVV10.", "zero_point_term_to_add_eV": {"r²SCAN+rVV10": -0.04}}, {"quantity": "reaction energy to the lowest product found", "definition": "The energy of the same bond's splitting, to the lowest product of a separate search over sites and conformers, which a learned potential proposed and DFT relaxed. No path to that product was calculated. This case's series take this value. In it C97 is bonded to H98, H100, H99 and Ta77; F101 is bonded to Ta65.", "eV": {"r²SCAN+rVV10": -3.78, "rev-vdW-DF2": -3.35, "RPBE": -2.76, "r²SCAN+rVV10 on a finer k-mesh": -3.76}, "agreement": "The slab's 2 methods with dispersion agree on the sign, and span 0.43 eV, or 11% of r²SCAN+rVV10's value. RPBE, without dispersion, has the same sign as r²SCAN+rVV10."}], "rate_constants": {"about": "log₁₀ of rates in s⁻¹ over one saddle at one site, by harmonic transition-state theory. Each takes its method's energies, and r²SCAN+rVV10's quantum vibrations of the atoms that the zero-point terms cover, with those under 50 cm⁻¹ raised to that. The spread is that of the methods with dispersion. It isn't the whole error, since tunnelling, other paths, anharmonic motion and the other atoms' entropy are left out. None is given where a barrier is too low for the theory, or from a molecule that the method binds by under 3kT. They haven't been checked against measurements, and aren't rates of growth or etching.", "tables": [{"of": "From the gas over the saddle. It's for a free site and an ideal gas at 1 Torr, and holds while adsorbed molecules mostly desorb again. None is given where they would mostly fill the site.", "rates": [{"celsius": 25, "log10_per_second": {"r²SCAN+rVV10": 3.8, "rev-vdW-DF2": -0.4, "RPBE": -11.0}, "spread_in_decades": 4.2}, {"celsius": 250, "log10_per_second": {"r²SCAN+rVV10": 3.5, "rev-vdW-DF2": 1.1, "RPBE": -5.0}, "spread_in_decades": 2.4}, {"celsius": 600, "log10_per_second": {"r²SCAN+rVV10": 3.6, "rev-vdW-DF2": 2.1, "RPBE": -1.5}, "spread_in_decades": 1.5}]}, {"of": "From the path's start over the saddle. The molecule can desorb instead, so this doesn't rank gases by how readily they react.", "rates": [{"celsius": 25, "log10_per_second": {"r²SCAN+rVV10": 6.1, "rev-vdW-DF2": 7.1, "RPBE": null}, "spread_in_decades": 1.0}, {"celsius": 250, "log10_per_second": {"r²SCAN+rVV10": 9.2, "rev-vdW-DF2": 9.8, "RPBE": null}, "spread_in_decades": 0.6}, {"celsius": 600, "log10_per_second": {"r²SCAN+rVV10": 11.0, "rev-vdW-DF2": null, "RPBE": null}}]}, {"of": "Backwards from the path's end over the saddle.", "rates": [{"celsius": 25, "log10_per_second": {"r²SCAN+rVV10": -45.9, "rev-vdW-DF2": -40.5, "RPBE": -39.8}, "spread_in_decades": 5.4}, {"celsius": 250, "log10_per_second": {"r²SCAN+rVV10": -20.2, "rev-vdW-DF2": -17.1, "RPBE": -16.7}, "spread_in_decades": 3.1}, {"celsius": 600, "log10_per_second": {"r²SCAN+rVV10": -6.5, "rev-vdW-DF2": -4.6, "RPBE": -4.4}, "spread_in_decades": 1.9}]}]}, "notes": ["rev-vdW-DF2's values are less sure, since the program warned of the path's start, the saddle and the path's end (density in vacuum).", "In rev-vdW-DF2 the atoms' moments differ much from r²SCAN+rVV10's in the surface before the step, the path's start, the saddle and the path's end.", "RPBE's values are less sure, since the program warned of the path's start, the saddle and the path's end (density in vacuum).", "In RPBE the atoms' moments differ much from r²SCAN+rVV10's in the surface before the step, the path's start, the saddle and the path's end.", "r²SCAN+rVV10 on a finer k-mesh's values are less sure, since the program warned of the surface before the step, the path's start and the saddle (unconfirmed state, density in vacuum)."], "states": {"about": "All of these are r²SCAN+rVV10's, unless a key names another method. An atom's number is its place in the cell, and a bonded neighbour is any atom within about 1.3 times the sum of the covalent radii, which at a saddle can be a mere contact. Energies count from the surface before the step, with any arriving gas far away. An imaginary wavenumber is from DFT's curvature along a direction that the optimiser's model gave, so its size is a lower limit. Stiff vibrations are the harmonic ones above 1300 cm⁻¹, of the atoms around the reacting bonds alone. Atoms' moments are Hirshfeld's. Where a molecule has no bound empty level, its LUMO is a state of its box. A d band's centre is taken from 10 eV below the Fermi level to 5 eV above. The dipole is the whole cell's, and is positive where its positive end is on top.", "in_order": [{"state": "the surface before the step", "is": "a minimum", "bonded_neighbours_Å": {"Ta65": "N49 2.13, N81 2.15, N84 2.21, N93 2.26, N96 2.31"}, "bader_charges_e": {"Ta65": 1.81}, "moments_muB": {"cell": 0.12, "Ta65": 0.01}, "work_function_eV": 3.34, "d_band_centres_from_the_fermi_level_eV": {"Ta65": -0.02}, "dipole_e_Å": 0.33}, {"state": "the arriving gas", "is": "a molecule of CH₃F", "lengths_Å": {"F101–C97": 1.39}, "stiff_vibrations_per_cm": [1481, 1491, 1491, 3025, 3110, 3112], "bonded_neighbours_Å": {"C97": "H99 1.09, H100 1.09, H98 1.09, F101 1.39", "F101": "C97 1.39"}, "bader_charges_e": {"C97": 0.62, "F101": -0.67}, "homo_lumo_gap_eV": {"r²SCAN+rVV10": 8.36}}, {"state": "the path's start", "is": "a minimum", "lengths_Å": {"F101–C97": 1.43, "Ta65–F101": 2.3}, "stiff_vibrations_per_cm": [1453, 1467, 1484, 3051, 3158, 3172], "bonded_neighbours_Å": {"Ta65": "N49 2.17, N81 2.20, N93 2.21, N84 2.23, N96 2.28, F101 2.30", "C97": "H98 1.09, H99 1.09, H100 1.09, F101 1.43", "F101": "C97 1.43, Ta65 2.30"}, "bader_charges_e": {"Ta65": 1.95, "C97": 0.5, "F101": -0.69, "sum over the atoms from the gas": -0.02}, "moments_muB": {"cell": -0.12, "Ta65": 0.0, "C97": 0.0, "F101": 0.0}, "work_function_eV": 2.9, "dipole_e_Å": 0.73, "other_bonds_since_the_reactants": "Ta36–N95 and Ta42–N85 parted"}, {"state": "the saddle", "is": "a saddle", "energy_eV": -0.04, "lengths_Å": {"F101–C97": 1.76, "Ta65–F101": 2.09}, "imaginary_wavenumber_per_cm": 765, "stiff_vibrations_per_cm": [1418, 1426, 3094, 3261, 3276], "bonded_neighbours_Å": {"Ta65": "F101 2.09, N81 2.20, N93 2.20, N49 2.21, N84 2.24, N96 2.29", "C97": "H98 1.08, H99 1.08, H100 1.08, F101 1.76", "F101": "C97 1.76, Ta65 2.09"}, "bader_charges_e": {"Ta65": 2.08, "C97": 0.16, "F101": -0.65, "sum over the atoms from the gas": -0.29}, "moments_muB": {"cell": 0.21, "Ta65": 0.04, "C97": 0.25, "F101": 0.04}, "work_function_eV": 3.12, "dipole_e_Å": 0.54, "other_bonds_since_the_reactants": "Ta36–N95 parted"}, {"state": "the path's end", "is": "a minimum", "energy_eV": -3.56, "lengths_Å": {"F101–C97": 3.35, "Ta65–F101": 1.91}, "stiff_vibrations_per_cm": [1422, 1430, 2986, 3049, 3072], "bonded_neighbours_Å": {"Ta65": "F101 1.91, N93 2.18, N81 2.19, N84 2.22, N49 2.28, N96 2.29", "C97": "H98 1.09, H99 1.10, H100 1.10, Ta66 2.19", "F101": "Ta65 1.91"}, "bader_charges_e": {"Ta65": 2.31, "C97": -0.43, "F101": -0.7, "sum over the atoms from the gas": -1.19}, "moments_muB": {"cell": 1.23, "Ta65": 0.01, "C97": 0.0, "F101": 0.0}, "work_function_eV": 3.75, "dipole_e_Å": 0.0, "other_bonds_since_the_reactants": "Ta66–C97 formed, and Ta36–N95 parted"}]}, "structures": {"about": "Positions in Å of the reacting groups and the atoms that hold them, with the vacuum along +z. The minima and saddles are r²SCAN+rVV10's. The slab is periodic in its plane, so two bonded atoms may be printed a cell apart.", "the path's start": "N49 4.43 4.67 8.07; Ta65 4.67 4.71 10.22; Ta66 4.56 7.71 10.21; N81 6.21 6.24 10.53; N84 6.21 3.10 10.32; N93 3.11 6.19 10.74; N96 3.08 3.08 10.41; C97 4.81 5.54 13.47; H98 4.96 5.07 14.43; H99 3.86 6.06 13.39; H100 5.64 6.19 13.20; F101 4.79 4.48 12.51", "the saddle": "N49 4.43 4.65 8.09; Ta65 4.67 4.71 10.29; Ta66 4.57 7.73 10.21; N81 6.22 6.25 10.52; N84 6.22 3.09 10.30; N93 3.10 6.20 10.70; N96 3.07 3.07 10.38; C97 4.75 5.74 13.61; H98 4.95 5.10 14.46; H99 3.74 6.11 13.49; H100 5.55 6.37 13.25; F101 4.76 4.50 12.36", "the path's end": "N49 4.42 4.66 8.12; Ta65 4.69 4.70 10.38; Ta66 4.59 7.73 10.40; N81 6.22 6.26 10.49; N84 6.21 3.08 10.30; N93 3.06 6.14 10.54; N96 3.07 3.07 10.35; C97 4.56 7.87 12.59; H98 5.13 7.05 13.03; H99 3.54 7.81 12.99; H100 4.99 8.81 12.95; F101 4.74 4.54 12.29"}, "notes_on_the_results": {"doubts": ["The program warned of the electronic state or energy of the lowest product (changed order, unconfirmed state).", "The program warned of the lowest product in rev-vdW-DF2 (density in vacuum).", "The program warned of the lowest product in RPBE (density in vacuum).", "By the path's start, Ta36–N95 and Ta42–N85 parted too. The search didn't ask for that, and the energies include it.", "The program warned of the electronic state or energy of the path's start (changed order, density in vacuum, unconfirmed state).", "The program warned of the electronic state or energy of the saddle (changed order, density in vacuum, unconfirmed state).", "The program warned of the electronic state or energy of the path's end (changed order, unconfirmed state)."]}, "run_times": ["search for the step's paths with the learned potential PET-MAD and D3(BJ) (101 atoms): 584 s on 16 vCPUs (Intel Xeon).", "starts for a second search with the learned potential PET-MAD and D3(BJ) (101 atoms): 177 s on 8 vCPUs (AMD EPYC).", "searches for saddles and their ends with a learned potential, and not DFT (101 atoms): 47 s on one shared H100.", "r²SCAN+rVV10 relaxation, with the learned potential PET-MAD choosing the steps (96 atoms): 344 s on 16 vCPUs (AMD EPYC).", "r²SCAN+rVV10 single point, with a search for lower electronic states (96 atoms): 7,739 s on 16 vCPUs (AMD EPYC).", "r²SCAN+rVV10 relaxation of a molecule in the DFT code, with the learned potential PET-MAD choosing the steps (5 atoms): 12 s on 8 vCPUs (AMD EPYC).", "r²SCAN+rVV10 single point of a molecule in the DFT code, with a search for lower electronic states, 2 runs (5 atoms): 22 to 68 s each on 8 vCPUs (AMD EPYC, Intel Xeon).", "r²SCAN+rVV10 search for saddles and their ends in the DFT code, with the learned potential PET-MAD choosing the steps (101 atoms): 38,275 s on 32 vCPUs (Intel Xeon).", "r²SCAN+rVV10 single point, with a search for lower electronic states, 11 runs (96 to 101 atoms): 1,870 to 10,112 s each on 32 vCPUs (AMD EPYC, AMD EPYC 9755, Intel Xeon, Intel Xeon 6975P-C, Intel Xeon Platinum 8375C).", "r²SCAN+rVV10 relaxation, with the learned potential PET-MAD choosing the steps, 6 runs (101 atoms): 2,838 to 8,106 s each on 32 vCPUs (AMD EPYC, AMD EPYC 9755, Intel Xeon 6975P-C, Intel Xeon Platinum 8259CL).", "rev-vdW-DF2 single point, with a search for lower electronic states, 2 runs (96 to 101 atoms): 994 to 1,059 s each on 32 vCPUs (AMD EPYC 9755, Intel Xeon).", "RPBE single point, with a search for lower electronic states, 2 runs (96 to 101 atoms): 733 to 1,967 s each on 32 vCPUs (AMD EPYC, AMD EPYC 9755).", "a run of the DFT code that needed more memory, 3 runs (96 to 101 atoms): 1,321 to 2,434 s each on 60 vCPUs (AMD EPYC, Intel Xeon).", "rev-vdW-DF2 single point of a molecule in the DFT code, with a search for lower electronic states (5 atoms): 15 s on 8 vCPUs (AMD EPYC).", "RPBE single point of a molecule in the DFT code, with a search for lower electronic states (5 atoms): 9 s on 8 vCPUs (AMD EPYC).", "rev-vdW-DF2 single points on 3 structures in the DFT code, with a search for lower electronic states (101 atoms): 1,450 s on 32 vCPUs (AMD EPYC).", "RPBE single points on 3 structures in the DFT code, with a search for lower electronic states (101 atoms): 4,295 s on 32 vCPUs (AMD EPYC).", "r²SCAN+rVV10 single points on 3 structures in the DFT code, with a search for lower electronic states (101 atoms): 9,007 s on 32 vCPUs (AMD EPYC).", "r²SCAN+rVV10 force constants by finite differences in the DFT code, 3 runs (101 atoms): 6,533 to 12,289 s each on 32 vCPUs (AMD EPYC, AMD EPYC 9755).", "r²SCAN+rVV10 force constants by finite differences in the DFT code (5 atoms): 70 s on 8 vCPUs (AMD EPYC).", "r²SCAN+rVV10 force constants by finite differences in the DFT code (96 atoms): 1,975 s on 16 vCPUs (AMD EPYC)."]}